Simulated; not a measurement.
{"subject": "Diffusion of Ti along the coincidence interface of Mo(110) with N-terminated TiN(111)", "series": ["Solutes and the host's own atoms diffusing along the coincidence interface of Mo(110) with N-terminated TiN(111), in which the moving element changes", "Diffusion of Ti along interfaces of Mo (bcc), in which the liner or cap changes"], "method": "Plane-wave PAW r²SCAN, at a cutoff of 510 eV, with no spin–orbit coupling, zero-point energy, tunnelling or entropy. The periodic cell has 174 sites and one defect, 7.7 Å from its images. Its size is fixed, as are the atoms at its second interface, 12.5 Å away through the Mo and 8.9 Å on the other side. The perfect crystal's cell has 128 sites, and meshes that are about as dense. A learned potential proposed the defect's forms and the hops between them, some of several atoms at once, from 4.5 Å into the Mo, where heights are negative, to 1.0 Å beyond the interface. The guest wasn't tried on the sites of the TiN or inside that, where it may lie lower. An optimiser of ours then relaxed on r²SCAN's forces the forms that might be lowest, and the forms and saddles of the lowest routes, aiming at 0.03 eV/Å, on 4 k-points and with a Gaussian smearing of 0.25 eV. Those runs had no spin. It passed by those of the host's hops that the potential, corrected by the case's DFT results, put about 0.3 eV or more under their route's top. Hops in which atoms pass from site to site in a ring round the cell were left out. Each relaxed hop was traced from end to end, in steps that move no atom by more than about 1 Å, so a short one may have no points but its ends and its top. No frequencies were calculated. Each energy is a single point on 27 k-points, with a search for lower electronic states, extrapolated from a smearing of 0.15 eV. There the program solves a few k-points and interpolates to the rest, and the search's trials take a coarser mesh. The other methods are such single points on r²SCAN's deciding structures, on 27 k-points, scaled to their own volume of Mo: PBEsol (480 eV, lengths × 0.9932) and RPBE (480 eV, lengths × 1.008). Lengths, charges and moments are r²SCAN's. A route is a chain of hops that carries Ti on without end, at least partly along the named direction, and its migration barrier is its highest point over that defect's lowest form. A guest and its vacancy or extra atom travel together, within about half the cell's width, so routes on which they part are left out. Each activation energy counts from the lowest state in its own cell, so where the interface binds the mover it can have a higher one than the crystal and still carry more. An activation energy adds the cost of forming that defect from the lowest state of Ti in the same cell, with the host's atoms taken from or given to the perfect crystal.", "known_errors": "In random cases without a gap, a second search, twice as hard and on another potential, changed the easiest direction's value by 0.03 eV on average (2% of the mean value), and by over 0.1 eV in 4 of 32, and the other direction's by 0.02 eV on average (1% of the mean value), and by over 0.1 eV in 3 of 32. In tests, mostly of metals' grain boundaries, a new search in a cell of about twice the area changed the easiest direction's value by 0.15 eV on average (8% of the mean value), and by over 0.1 eV in 7 of 12, and the other direction's by 0.13 eV on average (6% of the mean value), and by over 0.1 eV in 3 of 11. One ordered boundary or interface at 0 K isn't a real one, which is more disordered and has many routes.", "lab_check": "This sort missed its lab check, of activation energies along wires' interfaces. Differences between liners or caps were off by 0.39 eV, or 128% of their measured size. Real liners and caps are often amorphous, and ours are crystals.", "clean_interface": {"method": "r²SCAN", "surface_cells_of_wire_and_partner": [14, 13], "angle_between_their_shortest_lattice_vectors_deg": 0.8, "wire_strain_percent": 0, "partner_principal_strains_percent": [0.2, -2.7], "wire_thickness_A": 12.5, "partner_thickness_A": 8.9, "wire_atoms_in_a_full_layer": 14, "wire_atoms_added_at_the_interface": -1, "wires_outer_layers": [{"atoms": 13, "spacing_from_the_partners_first_layer_A": 1.27}], "pairs_across_the_interface": {"Mo-N": {"shortest_A": 2.07, "within_2.7_A": {"pairs_per_nm2": 39.7, "mean_A": 2.13}}, "Mo-Ti": {"shortest_A": 2.92, "within_3.77_A": {"pairs_per_nm2": 39.7, "mean_A": 3.05}}}, "work_of_parting_one_layer_within_the_wire_J_m2": 5.84, "found_by": "learned potentials' searches over translations and the number of the wire's atoms, with the lowest forms relaxed in r²SCAN. The orientation and termination were chosen, and the interface was kept sharp."}, "in_the_perfect_crystal": [{"defect": "Ti on a site", "searched": {"PET-MAD": {"starts": 5, "forms": 1}, "r²SCAN": {"forms": 1}}, "forms": [{"form": "A", "Ti": {"neighbours_A": {"Mo": [2.74, 2.74, 2.74, 2.74, 2.74, 2.74, 2.74, 2.74, 3.14, 3.14, 3.14, 3.14, 3.14, 3.14]}, "next_atom_beyond_those_A": 4.46, "Voronoi_volume_A3": 15.8, "from_the_nearest_Mo_site_A": 0.0, "Bader_charge_e": 1.21}, "over_the_lowest_form_eV": {"r²SCAN": 0.0}}], "lowest_form_over_the_lowest_state_of_Ti_here_eV": {"r²SCAN": 0.0, "PBEsol": 0.0, "RPBE": 0.0}}, {"defect": "Ti in place of Mo, with one Mo vacancy", "searched": {"PET-MAD": {"starts": 25, "forms": 8, "paths": 19}, "r²SCAN": {"forms": 7, "paths": 3}}, "forms": [{"form": "A", "Ti": {"neighbours_A": {"Mo": [2.74, 2.74, 2.74, 2.74, 2.74, 2.74, 2.75, 2.75, 3.14, 3.14, 3.14, 3.14, 3.15, 3.15]}, "next_atom_beyond_those_A": 4.46, "Voronoi_volume_A3": 15.8, "from_the_nearest_Mo_site_A": 0.0, "Bader_charge_e": 1.21}, "emptiest_Mo_site_before_it_was_emptied": {"neighbours_A": {"Mo": [2.73, 2.73, 2.73, 2.73, 2.73, 2.73, 2.73, 2.73, 3.15, 3.15, 3.15, 3.15, 3.15, 3.15]}, "next_atom_beyond_those_A": 4.46, "Voronoi_volume_A3": 15.6}, "nearest_atom_to_that_site_now_A": 2.71, "Ti_to_that_A": 6.86, "over_the_lowest_form_eV": {"r²SCAN": 0.0}}, {"form": "B", "Ti": {"neighbours_A": {"Mo": [2.74, 2.74, 2.74, 2.74, 2.74, 2.74, 2.74, 2.74, 3.14, 3.14, 3.14, 3.14, 3.17, 3.17]}, "next_atom_beyond_those_A": 4.46, "Voronoi_volume_A3": 15.8, "from_the_nearest_Mo_site_A": 0.0, "Bader_charge_e": 1.19}, "emptiest_Mo_site_before_it_was_emptied": {"neighbours_A": {"Mo": [2.73, 2.73, 2.73, 2.73, 2.73, 2.73, 2.73, 2.73, 3.15, 3.15, 3.15, 3.15, 3.15, 3.15]}, "next_atom_beyond_those_A": 4.46, "Voronoi_volume_A3": 15.6}, "nearest_atom_to_that_site_now_A": 2.71, "Ti_to_that_A": 6.3, "over_the_lowest_form_eV": {"r²SCAN": 0.02}}, {"form": "C", "Ti": {"neighbours_A": {"Mo": [2.74, 2.74, 2.74, 2.74, 2.74, 2.74, 2.75, 2.75, 3.13, 3.13, 3.13, 3.13, 3.15, 3.15]}, "next_atom_beyond_those_A": 4.45, "Voronoi_volume_A3": 15.8, "from_the_nearest_Mo_site_A": 0.01, "Bader_charge_e": 1.21}, "emptiest_Mo_site_before_it_was_emptied": {"neighbours_A": {"Mo": [2.73, 2.73, 2.73, 2.73, 2.73, 2.73, 2.73, 2.73, 3.15, 3.15, 3.15, 3.15, 3.15, 3.15]}, "next_atom_beyond_those_A": 4.46, "Voronoi_volume_A3": 15.6}, "nearest_atom_to_that_site_now_A": 2.7, "Ti_to_that_A": 4.45, "over_the_lowest_form_eV": {"r²SCAN": 0.05}}, {"form": "D", "Ti": {"neighbours_A": {"Mo": [2.72, 2.72, 2.72, 2.76, 2.76, 2.76, 2.82, 3.09, 3.09, 3.09, 3.18, 3.18, 3.18]}, "next_atom_beyond_those_A": 4.36, "Voronoi_volume_A3": 17.5, "from_the_nearest_Mo_site_A": 0.09, "Bader_charge_e": 1.21}, "emptiest_Mo_site_before_it_was_emptied": {"neighbours_A": {"Mo": [2.73, 2.73, 2.73, 2.73, 2.73, 2.73, 2.73, 2.73, 3.15, 3.15, 3.15, 3.15, 3.15, 3.15]}, "next_atom_beyond_those_A": 4.46, "Voronoi_volume_A3": 15.6}, "nearest_atom_to_that_site_now_A": 2.64, "Ti_to_that_A": 2.64, "over_the_lowest_form_eV": {"r²SCAN": 0.14}}], "lowest_form_over_the_lowest_state_of_Ti_here_eV": {"r²SCAN": 3.07, "PBEsol": 2.99, "RPBE": 2.77}, "main_hops": [{"hop": 1, "between_forms": ["D", "D"], "atoms_that_move_A": [["Ti", 2.55]], "Ti_at_the_top": {"neighbours_A": {"Mo": [2.69, 2.69, 2.69, 2.69, 2.69, 2.69]}, "next_atom_beyond_those_A": 3.38, "Voronoi_volume_A3": 19.6, "Bader_charge_e": 1.18}, "top_over_its_two_ends_eV": {"r²SCAN": [1.12, 1.12]}, "top_over_the_lowest_form_eV": {"r²SCAN": 1.26}}, {"hop": 2, "between_forms": ["C", "D"], "atoms_that_move_A": [["Mo", 2.68]], "Mo_at_the_top": {"neighbours_A": {"Mo": [2.65, 2.65, 2.66, 2.69, 2.69, 2.7]}, "next_atom_beyond_those_A": 3.22, "Voronoi_volume_A3": 19.3, "Bader_charge_e": 0.09}, "top_over_its_two_ends_eV": {"r²SCAN": [1.44, 1.35]}, "top_over_the_lowest_form_eV": {"r²SCAN": 1.49}}], "lowest_route_in_any_direction": {"hops_in_a_repeat": 7, "repeat_A": 2.74, "highest_hop": 2, "migration_barrier_eV": {"r²SCAN": 1.49, "PBEsol": 1.4, "RPBE": 1.32}}}, {"defect": "Ti as an interstitial, or on a site beside an interstitial Mo atom", "not_calculated": "The learned potential put this defect's forms, and any routes that it found, over 1 eV above another's."}], "at_the_interface": [{"defect": "Ti on a site", "searched": {"PET-MAD": {"starts": 43, "forms": 27}, "r²SCAN": {"forms": 8}}, "forms": [{"form": "A", "Ti": {"height_A": -0.59, "neighbours_A": {"N": [2.03, 2.08, 2.09]}, "next_atom_beyond_those_A": 2.71, "Voronoi_volume_A3": 13.2, "from_the_nearest_Mo_site_A": 0.07, "Bader_charge_e": 1.53}, "over_the_lowest_form_eV": {"r²SCAN": 0.0}}, {"form": "B", "Ti": {"height_A": -0.58, "neighbours_A": {"N": [2.02, 2.06, 2.09]}, "next_atom_beyond_those_A": 2.71, "Voronoi_volume_A3": 13.3, "from_the_nearest_Mo_site_A": 0.06, "Bader_charge_e": 1.53}, "over_the_lowest_form_eV": {"r²SCAN": 0.02}}, {"form": "C", "Ti": {"height_A": -0.59, "neighbours_A": {"N": [2.04, 2.08, 2.08]}, "next_atom_beyond_those_A": 2.71, "Voronoi_volume_A3": 13.2, "from_the_nearest_Mo_site_A": 0.09, "Bader_charge_e": 1.53}, "over_the_lowest_form_eV": {"r²SCAN": 0.02}}], "lowest_form_over_the_lowest_state_of_Ti_here_eV": {"r²SCAN": 0.0, "PBEsol": 0.0, "RPBE": 0.0}}, {"defect": "Ti in place of Mo, with one Mo vacancy", "searched": {"PET-MAD": {"starts": 292, "forms": 267, "paths": 444}, "r²SCAN": {"forms": 37, "paths": 31, "further_tops_looked_at": 6}}, "forms": [{"form": "A", "Ti": {"height_A": -0.57, "neighbours_A": {"N": [2.03, 2.04, 2.07]}, "next_atom_beyond_those_A": 2.73, "Voronoi_volume_A3": 13.6, "from_the_nearest_Mo_site_A": 0.1, "Bader_charge_e": 1.55}, "emptiest_Mo_site_before_it_was_emptied": {"height_A": -0.62, "neighbours_A": {"N": [2.08, 2.08, 2.2]}, "next_atom_beyond_those_A": 2.63, "Voronoi_volume_A3": 13.6}, "nearest_atom_to_that_site_now_A": 2.08, "Ti_to_that_A": 2.8, "over_the_lowest_form_eV": {"r²SCAN": 0.0}}, {"form": "B", "Ti": {"height_A": -0.57, "neighbours_A": {"N": [2.01, 2.04, 2.09]}, "next_atom_beyond_those_A": 2.69, "Voronoi_volume_A3": 13.7, "from_the_nearest_Mo_site_A": 0.12, "Bader_charge_e": 1.56}, "emptiest_Mo_site_before_it_was_emptied": {"height_A": -0.62, "neighbours_A": {"N": [2.08, 2.08, 2.2]}, "next_atom_beyond_those_A": 2.63, "Voronoi_volume_A3": 13.6}, "nearest_atom_to_that_site_now_A": 2.08, "Ti_to_that_A": 2.91, "over_the_lowest_form_eV": {"r²SCAN": 0.04}}, {"form": "C", "Ti": {"height_A": -0.54, "neighbours_A": {"N": [2.02, 2.04, 2.07]}, "next_atom_beyond_those_A": 2.74, "Voronoi_volume_A3": 13.2, "from_the_nearest_Mo_site_A": 0.13, "Bader_charge_e": 1.54}, "emptiest_Mo_site_before_it_was_emptied": {"height_A": -0.62, "neighbours_A": {"N": [2.08, 2.08, 2.2]}, "next_atom_beyond_those_A": 2.63, "Voronoi_volume_A3": 13.6}, "nearest_atom_to_that_site_now_A": 2.11, "Ti_to_that_A": 2.97, "over_the_lowest_form_eV": {"r²SCAN": 0.05}}, {"form": "D", "Ti": {"height_A": -0.5, "neighbours_A": {"N": [2.01, 2.04, 2.06]}, "next_atom_beyond_those_A": 2.83, "Voronoi_volume_A3": 13.4, "from_the_nearest_Mo_site_A": 0.14, "Bader_charge_e": 1.53}, "emptiest_Mo_site_before_it_was_emptied": {"height_A": -0.63, "neighbours_A": {"N": [2.08, 2.1, 2.19]}, "next_atom_beyond_those_A": 2.65, "Voronoi_volume_A3": 13.5}, "nearest_atom_to_that_site_now_A": 2.07, "Ti_to_that_A": 3.05, "over_the_lowest_form_eV": {"r²SCAN": 0.31}}, {"form": "E", "Ti": {"height_A": -0.52, "neighbours_A": {"N": [2.01, 2.03, 2.07]}, "next_atom_beyond_those_A": 2.8, "Voronoi_volume_A3": 13.8, "from_the_nearest_Mo_site_A": 0.16, "Bader_charge_e": 1.56}, "emptiest_Mo_site_before_it_was_emptied": {"height_A": -0.62, "neighbours_A": {"N": [2.09, 2.12, 2.16]}, "next_atom_beyond_those_A": 2.75, "Voronoi_volume_A3": 13.4}, "nearest_atom_to_that_site_now_A": 2.07, "Ti_to_that_A": 2.83, "over_the_lowest_form_eV": {"r²SCAN": 0.45}}, {"form": "F", "Ti": {"height_A": -0.5, "neighbours_A": {"N": [1.97, 2.06, 2.08]}, "next_atom_beyond_those_A": 2.82, "Voronoi_volume_A3": 13.6, "from_the_nearest_Mo_site_A": 0.12, "Bader_charge_e": 1.54}, "emptiest_Mo_site_before_it_was_emptied": {"height_A": -0.63, "neighbours_A": {"N": [2.1, 2.13, 2.16]}, "next_atom_beyond_those_A": 2.75, "Voronoi_volume_A3": 13.4}, "nearest_atom_to_that_site_now_A": 2.04, "Ti_to_that_A": 2.95, "over_the_lowest_form_eV": {"r²SCAN": 0.61}}], "lowest_form_over_the_lowest_state_of_Ti_here_eV": {"r²SCAN": 1.38, "PBEsol": 1.73, "RPBE": 1.22}, "main_hops": [{"hop": 1, "between_forms": ["E", "F"], "atoms_that_move_A": [["Ti", 2.83]], "Ti_at_the_top": {"height_A": -0.72, "neighbours_A": {"N": [1.92]}, "next_atom_beyond_those_A": 2.35, "Voronoi_volume_A3": 15.1, "Bader_charge_e": 1.48}, "top_over_its_two_ends_eV": {"r²SCAN": [1.8, 1.64]}, "top_over_the_lowest_form_eV": {"r²SCAN": 2.25}}, {"hop": 2, "between_forms": ["one that isn't listed", "F"], "atoms_that_move_A": [["Mo", 2.9]], "Mo_at_the_top": {"height_A": -0.88, "neighbours_A": {"N": [2.01]}, "next_atom_beyond_those_A": 2.49, "Voronoi_volume_A3": 15.3, "Bader_charge_e": 0.64}, "top_over_the_lowest_form_eV": {"r²SCAN": 2.28}}, {"hop": 3, "between_forms": ["one that isn't listed", "one that isn't listed"], "atoms_that_move_A": [["Mo", 2.87]], "Mo_at_the_top": {"height_A": -0.99, "neighbours_A": {"N": [2.0]}, "next_atom_beyond_those_A": 2.48, "Voronoi_volume_A3": 15.7, "Bader_charge_e": 0.49}, "top_over_the_lowest_form_eV": {"r²SCAN": 2.35}}, {"hop": 4, "between_forms": ["D", "E"], "atoms_that_move_A": [["Mo", 2.9]], "Mo_at_the_top": {"height_A": -0.96, "neighbours_A": {"N": [2.01]}, "next_atom_beyond_those_A": 2.47, "Voronoi_volume_A3": 15.5, "Bader_charge_e": 0.53}, "top_over_its_two_ends_eV": {"r²SCAN": [2.05, 1.9]}, "top_over_the_lowest_form_eV": {"r²SCAN": 2.35}}], "lowest_route_along_[-111]": {"hops_in_a_repeat": 23, "repeat_A": {"[-111]": 7.28, "[1-12]": 2.57}, "highest_hop": 4, "migration_barrier_eV": {"r²SCAN": 2.35, "PBEsol": 2.52, "RPBE": 2.24}}, "lowest_route_along_[1-12]": {"hops_in_a_repeat": 23, "repeat_A": {"[-111]": 7.28, "[1-12]": 2.57}, "highest_hop": 4, "migration_barrier_eV": {"r²SCAN": 2.35, "PBEsol": 2.52, "RPBE": 2.24}}}, {"defect": "Ti as an interstitial, or on a site beside an interstitial Mo atom", "not_calculated": "The learned potential put this defect's forms, and any routes that it found, over 1 eV above another's."}], "result": {"in the perfect crystal": {"carried_in_r²SCAN_by": "Ti in place of Mo, with one Mo vacancy", "activation_energy_eV": {"r²SCAN": 4.56, "PBEsol": 4.38, "RPBE": 4.09}}, "along [-111]": {"carried_in_r²SCAN_by": "Ti in place of Mo, with one Mo vacancy", "activation_energy_eV": {"r²SCAN": 3.73, "PBEsol": 4.25, "RPBE": 3.46}}, "along [1-12]": {"carried_in_r²SCAN_by": "Ti in place of Mo, with one Mo vacancy", "activation_energy_eV": {"r²SCAN": 3.73, "PBEsol": 4.25, "RPBE": 3.46}}, "segregation_energy_eV_negative_if_bound": {"r²SCAN": -1.33, "PBEsol": -1.15, "RPBE": -1.17}, "easiest_top_over_the_lowest_state_in_the_perfect_crystal_eV": {"r²SCAN": 2.4, "PBEsol": 3.1, "RPBE": 2.29}, "easiest_direction_less_the_perfect_crystal_eV": {"r²SCAN": -0.83, "PBEsol": -0.14, "RPBE": -0.64}, "agreement": "The methods agree on the sign. In r²SCAN, PBEsol and RPBE the activation energy is lower along the interface. They span 0.69 eV, or 83% of the largest.", "with_the_segregation_energy_counted": {"about": "That difference plus the segregation energy is the change in the activation energy of the flux of Ti, while it's dilute and in equilibrium with the perfect crystal. A strongly bound one soon fills its sites, and then gains less.", "easiest_direction_less_the_perfect_crystal_eV": {"r²SCAN": -2.15, "PBEsol": -1.29, "RPBE": -1.81}, "agreement": "The methods agree on the sign. In r²SCAN, PBEsol and RPBE that flux has a lower activation energy along the interface. They span 0.86 eV, or 40% of the largest."}, "log10_rates": {"about": "The common logarithm of (kT/h) exp(−E/kT), per second, with that activation energy as E. The prefactor is assumed, and entropies and correlation are left out, so it may be off by a few powers of ten.", "at_100_C": {"easiest direction": {"r²SCAN": -37.5, "PBEsol": -44.5, "RPBE": -33.8, "spread": 10.7}, "perfect crystal": {"r²SCAN": -48.7, "PBEsol": -46.3, "RPBE": -42.3, "spread": 6.4}}, "at_400_C": {"easiest direction": {"r²SCAN": -14.8, "PBEsol": -18.7, "RPBE": -12.8, "spread": 5.9}, "perfect crystal": {"r²SCAN": -21.0, "PBEsol": -19.6, "RPBE": -17.5, "spread": 3.5}}}}, "structures": {"of": "Ti in place of Mo, with one Mo vacancy, at the interface, relaxed in r²SCAN", "cell_A": [[7.2762, 2.5725, 0.0], [-1.819, 12.8626, 0.0], [-0.2757, -3.5504, 21.373]], "interface_at_z_A": 10.69, "symbols": "Ti Ti Ti Ti Ti Ti Ti Ti Ti Ti Ti Ti Ti N N N N N N N N N N N N N Mo Mo Mo Mo Mo Mo Mo Mo Mo Mo Mo Mo Mo Mo N N N N N N N N N N N N N Ti Ti Ti Ti Ti Ti Ti Ti Ti Ti Ti Ti Ti N N N N N N N N N N N N N Ti Ti Ti Ti Ti Ti Ti Ti Ti Ti Ti Ti Ti N N N N N N N N N N N N N Mo Mo Mo Mo Mo Mo Mo Mo Mo Mo Mo Mo Mo Mo Mo Mo Mo Mo Mo Mo Mo Mo Mo Mo Mo Mo Mo Mo Mo Mo Mo Mo Mo Mo Mo Mo Mo Mo Mo Mo Mo Mo Mo Mo Mo Mo Mo Mo Mo Mo Mo Mo Mo Mo Mo Mo Mo Mo Mo Mo Mo Mo Mo Mo Mo Mo Mo Ti", "lowest_form_A": [[2.83, 3.33, 17.45], [4.36, 0.82, 17.39], [-0.11, 3.31, 17.48], [1.45, 0.79, 17.41], [2.94, -1.74, 17.41], [2.66, 8.5, 17.61], [5.78, 3.34, 17.44], [0.02, -1.74, 17.38], [-0.28, 8.52, 17.5], [1.27, 5.95, 17.57], [4.05, 11.1, 17.44], [5.62, 8.5, 17.55], [4.22, 5.9, 17.51], [1.36, 2.38, 18.62], [2.94, -0.0, 18.64], [5.66, 4.89, 18.73], [-0.02, -0.08, 18.58], [1.49, -2.5, 18.74], [1.12, 7.73, 18.94], [4.29, 2.44, 18.58], [5.9, 0.07, 18.74], [5.4, 10.4, 18.83], [-0.1, 4.89, 18.77], [2.53, 10.4, 18.79], [4.31, 7.5, 18.8], [2.76, 4.92, 18.72], [0.17, -1.53, 20.12], [2.06, 1.15, 20.24], [1.33, 3.85, 20.05], [0.17, 6.25, 20.3], [-0.51, 8.81, 20.2], [4.74, 1.13, 20.18], [4.04, 3.88, 20.07], [2.88, 6.5, 20.07], [2.16, 9.01, 20.38], [2.93, -1.48, 20.13], [-0.61, 1.15, 20.23], [5.77, 6.43, 20.09], [4.79, 8.9, 20.29], [3.94, 11.4, 20.16], [4.11, 12.81, 11.28], [5.6, 10.18, 11.35], [3.03, -0.04, 11.25], [2.7, 10.18, 11.33], [4.14, 7.64, 11.37], [5.67, 5.12, 11.35], [-0.19, 10.18, 11.33], [1.24, 7.6, 11.36], [2.71, 5.09, 11.35], [4.34, 2.49, 11.32], [-0.22, 5.07, 11.36], [1.38, 2.54, 11.29], [0.03, -0.07, 11.33], [5.86, 1.71, 12.46], [-1.74, 9.37, 12.53], [2.85, 1.66, 12.51], [2.62, 11.94, 12.52], [4.15, 9.35, 12.62], [5.65, 6.8, 12.58], [1.54, -0.93, 12.49], [1.22, 9.34, 12.6], [2.73, 6.78, 12.62], [4.29, 4.18, 12.46], [-0.2, 6.77, 12.62], [1.32, 4.23, 12.59], [-0.11, 1.64, 12.43], [4.38, 0.79, 13.71], [4.11, 11.07, 13.77], [1.43, 0.78, 13.72], [1.19, 11.06, 13.77], [2.69, 8.49, 13.82], [4.21, 5.93, 13.79], [0.06, -1.8, 13.73], [-0.24, 8.49, 13.8], [1.27, 5.93, 13.81], [2.83, 3.36, 13.74], [5.62, 8.51, 13.83], [-0.12, 3.35, 13.76], [5.77, 3.37, 13.72], [4.32, 2.49, 14.98], [5.87, -0.09, 15.0], [1.37, 2.47, 14.98], [2.94, -0.1, 14.99], [2.66, 10.2, 15.05], [4.16, 7.65, 15.1], [0.0, -0.08, 14.97], [-0.29, 10.2, 15.02], [1.25, 7.62, 15.1], [2.76, 5.04, 15.02], [5.6, 10.21, 15.08], [-0.17, 5.06, 15.07], [5.71, 5.06, 15.0], [2.87, 1.64, 16.18], [4.42, -0.92, 16.22], [-0.07, 1.63, 16.2], [1.48, -0.93, 16.18], [1.2, 9.35, 16.3], [2.73, 6.77, 16.34], [5.82, 1.65, 16.17], [-1.74, 9.36, 16.25], [-0.21, 6.78, 16.34], [1.32, 4.2, 16.28], [4.13, 9.35, 16.34], [5.66, 6.77, 16.3], [4.27, 4.2, 16.23], [6.91, 3.44, 1.06], [1.47, 3.44, 1.02], [0.54, 6.06, 1.01], [-0.37, 8.6, 1.11], [-1.28, 11.19, 1.12], [4.19, 3.44, 1.04], [3.26, 6.06, 0.98], [2.38, 8.62, 1.02], [1.45, 11.17, 1.14], [2.35, 0.89, 1.08], [6.01, 6.04, 0.97], [5.09, 8.64, 1.02], [4.19, 11.16, 1.12], [3.27, 13.78, 1.15], [2.35, 12.46, 3.33], [5.98, 2.18, 3.32], [5.08, 4.75, 3.28], [4.21, 7.32, 3.27], [3.29, 9.89, 3.32], [-0.38, 12.47, 3.33], [0.52, 2.18, 3.29], [-0.35, 4.75, 3.27], [6.02, 9.88, 3.3], [5.08, 12.46, 3.35], [3.25, 2.18, 3.31], [2.37, 4.76, 3.26], [1.48, 7.32, 3.29], [0.55, 9.88, 3.32], [1.46, 11.18, 5.54], [3.27, 13.77, 5.56], [4.18, 3.48, 5.51], [3.3, 6.03, 5.52], [2.38, 8.6, 5.52], [-1.29, 11.16, 5.54], [6.9, 3.46, 5.55], [6.02, 6.03, 5.52], [5.11, 8.61, 5.51], [4.18, 11.17, 5.53], [2.35, 0.89, 5.51], [1.46, 3.47, 5.5], [0.56, 6.03, 5.51], [-0.36, 8.6, 5.53], [0.53, 9.85, 7.78], [2.3, 12.41, 7.75], [3.26, 2.13, 7.74], [2.45, 4.79, 7.74], [1.52, 7.33, 7.75], [5.04, 12.44, 7.78], [5.98, 2.18, 7.79], [5.14, 4.76, 7.81], [4.26, 7.35, 7.74], [3.29, 9.87, 7.77], [1.4, -0.44, 7.74], [0.57, 2.21, 7.77], [-0.29, 4.8, 7.73], [-1.23, 7.31, 7.76], [-0.2, 8.45, 10.05], [1.31, 11.04, 10.01], [1.46, 0.69, 10.09], [2.89, 3.32, 10.07], [1.19, 5.87, 10.06], [4.17, 11.03, 10.02], [4.15, 5.9, 10.08], [2.68, 8.44, 10.05], [-1.59, 11.05, 10.06], [-0.15, 3.3, 10.08], [5.57, 8.46, 10.05], [4.52, 0.84, 10.12]], "top_of_the_easiest_route_A": [[2.83, 3.33, 17.45], [4.36, 0.82, 17.39], [-0.11, 3.31, 17.48], [1.45, 0.79, 17.41], [2.94, -1.74, 17.41], [2.66, 8.5, 17.61], [5.78, 3.34, 17.44], [0.02, -1.74, 17.38], [-0.28, 8.52, 17.5], [1.27, 5.95, 17.57], [4.05, 11.1, 17.44], [5.62, 8.5, 17.55], [4.22, 5.9, 17.51], [1.36, 2.38, 18.62], [2.94, -0.0, 18.64], [5.66, 4.89, 18.73], [-0.02, -0.08, 18.58], [1.49, -2.5, 18.74], [1.12, 7.73, 18.94], [4.29, 2.44, 18.58], [5.9, 0.07, 18.74], [5.4, 10.4, 18.83], [-0.1, 4.89, 18.77], [2.53, 10.4, 18.79], [4.31, 7.5, 18.8], [2.76, 4.92, 18.72], [0.17, -1.53, 20.12], [2.06, 1.15, 20.24], [1.33, 3.85, 20.05], [0.17, 6.25, 20.3], [-0.51, 8.81, 20.2], [4.74, 1.13, 20.18], [4.04, 3.88, 20.07], [2.88, 6.5, 20.07], [2.16, 9.01, 20.38], [2.93, -1.48, 20.13], [-0.61, 1.15, 20.23], [5.77, 6.43, 20.09], [4.79, 8.9, 20.29], [3.94, 11.4, 20.16], [4.18, 12.77, 11.32], [5.6, 10.2, 11.37], [3.04, -0.06, 11.3], [2.71, 10.23, 11.36], [4.14, 7.68, 11.41], [5.67, 5.06, 11.28], [-0.18, 10.21, 11.34], [1.23, 7.62, 11.36], [2.7, 5.15, 11.4], [4.38, 2.55, 11.3], [-0.19, 5.08, 11.31], [1.4, 2.53, 11.3], [0.09, -0.07, 11.32], [5.86, 1.67, 12.5], [-1.71, 9.36, 12.59], [2.89, 1.74, 12.44], [2.64, 11.94, 12.57], [4.16, 9.36, 12.62], [5.64, 6.79, 12.48], [1.55, -0.91, 12.56], [1.23, 9.32, 12.58], [2.76, 6.8, 12.57], [4.29, 4.26, 12.52], [-0.18, 6.76, 12.61], [1.32, 4.2, 12.52], [-0.06, 1.65, 12.53], [4.41, 0.8, 13.72], [4.12, 11.08, 13.81], [1.47, 0.8, 13.72], [1.19, 11.07, 13.77], [2.7, 8.51, 13.83], [4.22, 5.94, 13.8], [0.08, -1.79, 13.75], [-0.23, 8.48, 13.81], [1.28, 5.93, 13.8], [2.83, 3.37, 13.74], [5.62, 8.49, 13.81], [-0.13, 3.36, 13.76], [5.78, 3.36, 13.75], [4.34, 2.5, 14.97], [5.89, -0.08, 15.01], [1.38, 2.48, 14.98], [2.96, -0.06, 14.99], [2.66, 10.21, 15.06], [4.17, 7.64, 15.09], [0.01, -0.07, 14.97], [-0.27, 10.2, 15.04], [1.25, 7.63, 15.11], [2.75, 5.05, 15.04], [5.6, 10.21, 15.09], [-0.17, 5.05, 15.06], [5.71, 5.06, 14.99], [2.88, 1.65, 16.18], [4.42, -0.91, 16.22], [-0.07, 1.64, 16.2], [1.49, -0.92, 16.18], [1.21, 9.35, 16.31], [2.73, 6.77, 16.34], [5.82, 1.66, 16.18], [-1.73, 9.36, 16.26], [-0.21, 6.77, 16.34], [1.32, 4.2, 16.27], [4.13, 9.35, 16.34], [5.66, 6.76, 16.3], [4.27, 4.21, 16.23], [6.9, 3.44, 1.05], [1.46, 3.44, 1.01], [0.52, 6.06, 1.01], [-0.38, 8.59, 1.1], [-1.3, 11.18, 1.12], [4.18, 3.44, 1.04], [3.24, 6.05, 0.97], [2.36, 8.61, 1.02], [1.44, 11.16, 1.13], [2.34, 0.88, 1.08], [5.99, 6.03, 0.97], [5.07, 8.64, 1.02], [4.17, 11.15, 1.12], [3.26, 13.76, 1.15], [2.33, 12.45, 3.34], [5.95, 2.17, 3.31], [5.05, 4.74, 3.26], [4.18, 7.31, 3.27], [3.26, 9.87, 3.32], [-0.4, 12.45, 3.31], [0.5, 2.17, 3.28], [-0.38, 4.74, 3.26], [6.0, 9.86, 3.3], [5.07, 12.44, 3.34], [3.22, 2.16, 3.29], [2.34, 4.74, 3.25], [1.46, 7.3, 3.29], [0.53, 9.86, 3.33], [1.41, 11.14, 5.54], [3.21, 13.72, 5.52], [4.13, 3.45, 5.49], [3.26, 6.02, 5.5], [2.34, 8.56, 5.55], [-1.31, 11.14, 5.52], [6.88, 3.43, 5.48], [5.98, 6.03, 5.49], [5.06, 8.57, 5.54], [4.14, 11.14, 5.53], [2.33, 0.88, 5.54], [1.41, 3.44, 5.48], [0.52, 6.02, 5.5], [-0.4, 8.57, 5.53], [0.49, 9.84, 7.78], [2.26, 12.41, 7.77], [3.22, 2.22, 7.84], [2.28, 4.67, 7.7], [1.47, 7.32, 7.75], [5.01, 12.4, 7.77], [5.91, 2.09, 7.68], [5.16, 4.79, 7.64], [4.18, 7.22, 7.85], [3.26, 9.84, 7.79], [1.35, -0.45, 7.74], [0.52, 2.14, 7.73], [-0.38, 4.75, 7.76], [-1.27, 7.27, 7.77], [-0.25, 8.48, 10.05], [1.31, 11.06, 10.02], [1.58, 0.76, 10.07], [4.19, 11.05, 10.02], [4.57, 0.75, 10.08], [3.71, 4.66, 9.73], [2.67, 8.52, 10.1], [-1.56, 11.06, 10.02], [5.9, 3.2, 9.99], [-0.11, 3.23, 10.14], [5.54, 8.48, 10.08], [1.21, 5.95, 10.15]]}, "run_times": ["search for forms and paths on the learned potential PET-MAD, 20 runs (127 to 174 atoms): 1 to 3,904 s each on 8 vCPUs (AMD EPYC, AMD EPYC 9755, Intel Xeon).", "search for forms and paths on the learned potential PET-MAD, 2 runs (173 to 175 atoms): 5,048 to 13,420 s each on 16 vCPUs (AMD EPYC 9755).", "force constants on the learned potential PET-MAD, from which DFT's optimiser starts, 16 runs (173 to 174 atoms): 64 to 529 s each on 8 vCPUs (AMD EPYC 9755).", "r²SCAN relaxations of forms, paths and saddles in the DFT code, 18 runs (173 to 174 atoms): 23 to 313 s each on one H100.", "r²SCAN single point, with a search for lower electronic states, in the DFT code, 20 runs (127 to 174 atoms): 38 to 62 s each on one H100.", "PBEsol stresses of the perfect crystal, for its lattice, in the DFT code (1 atoms): 5 s on 16 vCPUs (AMD EPYC).", "PBEsol single point, with a search for lower electronic states, in the DFT code, 10 runs (127 to 174 atoms): 28 to 35 s each on one H100.", "RPBE stresses of the perfect crystal, for its lattice, in the DFT code (1 atoms): 4 s on 16 vCPUs (AMD EPYC).", "RPBE single point, with a search for lower electronic states, in the DFT code, 10 runs (127 to 174 atoms): 18 to 30 s each on one H100.", "r²SCAN single point, with a search for lower electronic states, in the DFT code (174 atoms): 44 s on one H200.", "PBEsol single point, with a search for lower electronic states, in the DFT code (174 atoms): 28 s on one H200.", "RPBE single point, with a search for lower electronic states, in the DFT code (174 atoms): 24 s on one H200.", "r²SCAN relaxations of forms, paths and saddles in the DFT code, 9 runs (127 to 128 atoms): 319 to 1,730 s each on 8 vCPUs (AMD EPYC, Intel Xeon).", "r²SCAN single point, with a search for lower electronic states, in the DFT code (128 atoms): 387 s on 16 vCPUs (AMD EPYC).", "PBEsol single point, with a search for lower electronic states, in the DFT code (128 atoms): 217 s on 16 vCPUs (AMD EPYC).", "RPBE single point, with a search for lower electronic states, in the DFT code (128 atoms): 160 s on 16 vCPUs (AMD EPYC)."]}